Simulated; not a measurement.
{"formula": "NbSe2", "space_group": "P-6m2", "property": "phonon-limited electrical resistivity", "method": {"name": "An attempt at harmonic phonons and their coupling to each spin's electrons by linear response in PBEsol, without spin–orbit coupling", "program": "dft", "known_error": "It leaves out magnons and disorder of the spins, and in our tests it gave 0.24 to 0.79 times the measured resistivities of seven magnets that are ordered at 300 K, and Fe's current a polarisation of 21%, against 77% measured in a film (arXiv:2412.20531)."}, "notes": ["It's in PBEsol since we don't run r²SCAN's linear response on magnets.", "The remaining notes are on the crystal's structure and ground state.", "r²SCAN+rVV10 can give a metal moments that are too large, or that the real one lacks, and can choose the wrong order."], "caution": "The crystal's structure or ground state is in some doubt; see the notes after the results.", "structure": {"cell": {"a": 3.474, "c": 25.723}, "sites": [["Nb", "1a", 0, 0, 0], ["Nb", "1d", "1/3", "2/3", 0.5], ["Nb", "2g", 0, 0, 0.2488], ["Se", "2g", 0, 0, 0.4351], ["Se", "2h", "1/3", "2/3", 0.0648], ["Se", "2i", "2/3", "1/3", 0.1842], ["Se", "2i", "2/3", "1/3", 0.3138]], "relaxed_in": "r²SCAN+rVV10", "starting_structure": "a measured one from the Crystallography Open Database"}, "values": {"resistivity_300K_microohm_cm": null}, "ground_state": {"method": "r²SCAN+rVV10", "program": "dft", "energy_above_hull_meV_per_atom": 0, "magnetic_order": "ferromagnetic", "kind_of_order_is_decided_in_this_method": false}, "notes_on_the_results": {"notes": ["No value is given. PBEsol loses its moments, so the response would be of another state than the ground state's. Either state may be the real one.", "The remaining notes are on the crystal's structure and ground state.", "The magnetic order is undecided, since the lowest states are too close to rank with confidence."]}, "run_times": {"this_property": ["PBEsol single point (12 atoms, 49 k-points, spin-polarised): 12 s on 4 vCPUs (AMD EPYC).", "PBEsol relaxation, 2 runs (12 atoms, spin-polarised): 39 s (450 k-points, 4 steps) and 41 s (242 k-points, 8 steps) on 16 vCPUs (AMD EPYC).", "Together these used 22 vCPU-minutes."]}}